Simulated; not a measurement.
{"formula": "AmSe2I2", "space_group": "P-1", "property": "magnetic ground state among collinear orders", "method": {"name": "r²SCAN+rVV10", "program": "dft", "known_error": "On compounds of Ce, Yb and the actinides in our tests, it told rightly whether a magnet has a net moment or is an antiferromagnet in 29 of 41, and gave moments to 30 of 43 that have no magnetic order."}, "notes": ["The moments are spins alone, and a site's is that within a sphere whose radius is about 0.4 of its atom's shortest bond.", "A label such as Se1 counts that element's sites, in the structure's order.", "The values with spin–orbit coupling rest on a further run, with no atom moved and the spins started along c. All the others leave it out.", "Nearly all the compounds of Am from which the hull is built are copies of like elements' compounds, so a missing competing phase is likelier than usual.", "A partly filled 5f shell has several states in r²SCAN, and a calculation can end in one that is up to 0.1 eV per atom above the lowest, with another gap and another ranking of the magnetic orders. In our tests against measurement, r²SCAN bound trivalent americium too weakly, by about 0.8 eV for each Am atom, and tetravalent by 0.4. So it can make americium divalent where it really isn't.", "The moments on americium are the spins alone, without the orbital moment. In trivalent americium, the usual kind, the orbital moment cancels the spin, so americium may really have no moment.", "r²SCAN+rVV10 can give a metal moments that are too large, or that the real one lacks, and can choose the wrong order."], "caution": "Some of these results are doubtful; see the notes after them.", "structure": {"cell": {"a": 7.629, "b": 7.665, "c": 7.968, "alpha": 86.82, "beta": 63.88, "gamma": 59.16}, "sites": [["Am", "2i", 0.1515, 0.1479, -0.0027], ["Se", "2i", 0.15, 0.956, 0.6791], ["Se", "2i", 0.2039, 0.7556, 0.1192], ["I", "2i", 0.2971, 0.4247, 0.7371], ["I", "2i", 0.3295, 0.2067, 0.2663]], "relaxed_in": "r²SCAN+rVV10", "starting_structure": "a guess, made by putting other elements into another crystal's structure, with its cell estimated from like compounds, by learned potentials and a fit to DFT's volumes"}, "values": {"magnetic_order": "antiferromagnetic", "kind_of_order_is_decided_in_this_method": true, "net_moment_μB_per_formula_unit": 0.0, "site_moments_μB": {"Am": [5.96, -5.96], "Se1": [0.21, -0.21], "Se2": [0.22, -0.22], "I1": [0.12, -0.12], "I2": [0.12, -0.12]}, "with_spin_orbit": {"sizes_of_spin_moments_μB": {"Am": 5.72, "Se": 0.19}}, "without_it_on_the_same_k_points": {"sizes_of_spin_moments_μB": {"Am": 5.96, "Se": 0.22}}, "list_of_orders": [{"order": "the ground state's order (spins opposed in none of the Am–Am pairs at 4.00 Å, none at 4.60 Å, none at 4.64 Å and all at 6.95 Å)", "energy_meV_per_magnetic_atom": -5.5}, {"order": "parallel spins", "energy_meV_per_magnetic_atom": 0}, {"order": "spins opposed in none of the Am–Am pairs at 4.00 Å, none at 4.60 Å, all at 4.64 Å and all at 6.95 Å", "energy_meV_per_magnetic_atom": 4.5}, {"order": "spins opposed in none of the Am–Am pairs at 4.00 Å, all at 4.60 Å, none at 4.64 Å and all at 6.95 Å", "energy_meV_per_magnetic_atom": 7.1}, {"order": "spins opposed in all of the Am–Am pairs at 4.00 Å, none at 4.60 Å, none at 4.64 Å and none at 6.95 Å", "energy_meV_per_magnetic_atom": 10.2}]}, "ground_state": {"method": "r²SCAN+rVV10", "program": "dft", "energy_above_hull_meV_per_atom": 66}, "notes_on_the_results": {"notes": ["By their coarse meshes of k-points, the list's energies can be several meV off.", "Spins are parallel out to 4.65 Å, and opposed in all of the Am–Am pairs at 6.98 Å and in none at 7.55 Å. The spins form alternating (001) layers, 7.0 Å apart.", "This is the lowest state found from 17 collinear starts. The list's distances and energies, per Am, are from rougher runs with fewer k-points, on the structure relaxed from parallel spins. With the two compared states relaxed and with the full k-points, this state lies 7.3 meV per Am below parallel spins. The list leaves out further states, from +10.9 up.", "r²SCAN puts the filled 5f levels of americium too high and the empty ones too low, which can close a gap. Such salts are usually insulators, so the real crystal may well have a gap."]}}